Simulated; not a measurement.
{"formula": "Mg2Ga", "space_group": "P-62m", "property": "Bader charges", "method": {"name": "r²SCAN, with Bader's analysis of the density", "program": "our DFT code", "known_error": "In our tests on over 100 crystals, our DFT code's and VASP's mean charges of an element differed by 0.01 e in the median, and by about 0.3 e at most, in perchlorates, where our DFT code's match a calculation with all the electrons."}, "notes": ["Sites are numbered by element in the order of the structure's list, and are given only where an element's atoms differ by 0.05 e or more.", "A Bader charge is not an oxidation state: in a salt it's usually smaller, and in an alloy it also counts how the atoms share the space.", "Our own script averages the atoms' charges, and gives any maximum of the density on a bond between two like atoms of a non-metal or metalloid to those atoms.", "Electrons between the atoms, as in an electride, count as an atom's unless the density has a maximum there."], "values": {"mean_charges_e": {"Mg": 1.46, "Ga": -2.92}, "charges_of_unlike_sites_e": {"Ga1": -3.15, "Ga2": -2.8}, "mean_basin_volumes_Å3": {"Mg": 7.7, "Ga": 43.9}}, "structure": {"cell": {"a": 7.707, "c": 3.45}, "sites": [["Mg", "3f", 0.3823, 0, 0], ["Mg", "3g", 0.7229, 0, 0.5], ["Ga", "1a", 0, 0, 0], ["Ga", "2d", "1/3", "2/3", 0.5]], "relaxed_in": "r²SCAN", "starting_structure": "a calculated one from the Alexandria database"}, "ground_state": {"method": "r²SCAN", "program": "our DFT code", "energy_above_hull_meV_per_atom": 0, "magnetic_order": "none"}, "run_times": {"this_property": ["Our DFT code, r²SCAN single point with Bader charges (9 atoms, 686 k-points): 27 s on 4 vCPUs (AMD EPYC)."]}}